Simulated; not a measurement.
{"formula": "VMn2Rh3", "space_group": "Pmmm", "property": "magnetic moments under pressure", "method": {"name": "r²SCAN, from cells of slightly less and more volume with the shape and atoms relaxed, at 0 K", "program": "dft", "known_error": "In our tests of r²SCAN on three strongly magnetic metals, the net moment's fall with pressure was within 12% of the measured one in two of them, but three times too small in YFe₂, and in 29 crystals whose d ln m/d ln V was 1 or more, another meta-GGA found no magnetic order in half, and typically differed by a factor of two in the rest."}, "notes": ["r²SCAN can give V, Cr or Mn moments that are too large, or that the real metal lacks, and may then make it far too soft. In one test, on ten metals in which a third or more of the atoms were of those elements and had at least 1 μB, three bulk moduli were 24 to 43% below the measured ones, and the rest within 18%.", "The remaining notes are on the crystal's structure and ground state.", "r²SCAN can give a metal moments that are too large, or that the real one lacks, and can choose the wrong order.", "r²SCAN's large moments on Mn made several metals' volumes over 5% too large in our tests."], "caution": "Some of these results are doubtful; see the notes after them.", "values": {"log_moment_slope_with_log_volume": 0.86, "hydrostatic_bulk_modulus_GPa": 186}, "structure": {"cell": {"a": 2.802, "b": 3.467, "c": 8.465}, "sites": [["V", "1a", 0, 0, 0], ["Mn", "2q", 0, 0, 0.3378], ["Rh", "1h", 0.5, 0.5, 0.5], ["Rh", "2t", 0.5, 0.5, 0.1623]], "relaxed_in": "r²SCAN", "starting_structure": "a calculated one from the Alexandria database"}, "ground_state": {"method": "r²SCAN", "program": "dft", "energy_above_hull_meV_per_atom": 22, "magnetic_order": "ferrimagnetic"}, "notes_on_the_results": {"notes": ["With 2% less and more volume (steps of 0.02 in ln V), and the shape and atoms relaxed, in the same magnetic order, the pressure changes by +3.92 and −3.52 GPa, which is a bulk modulus of 186 GPa. Each 1% of volume changes a by 0.42%, b by 0.08% and c by 0.50%.", "The integral of the spin density's size, which is 1.52 μB per atom, changes by −1.70% when squeezed and by +1.75% when stretched, so d ln m/d ln V is 0.86. The net moment changes by −0.021 and +0.027 μB per formula unit.", "Its elastic constants didn't settle whether the structure is mechanically stable, and these results are for it with its symmetry kept.", "The remaining notes are on the crystal's structure and ground state.", "The crystal's relaxation began in space group P4/mmm with 6 atoms in the primitive cell, and didn't keep that symmetry."]}, "run_times": {"this_property": ["r²SCAN relaxation in a fixed cell, 8 runs (12 atoms, 560 k-points, spin-polarised): from 21 s (3 steps) to 57 s (2 steps) on 16 vCPUs, summing to 6.0 min."]}}